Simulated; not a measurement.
{"formula": "CuPd4Se8", "space_group": "R-3m", "property": "orbital make-up of the electronic states", "method": {"name": "r²SCAN, with Löwdin's projections of the states", "program": "our DFT code", "known_error": "In our tests on 61 crystals, our DFT code and VASP agreed within 0.05 eV on a centre and 1 point on a share nine times in ten, but another choice of orbitals often changes a share by 10 to 60% of itself, and typically moves a centre by 0.1 eV, or by 0.3 for an early metal's d and 0.7 for a metal's p."}, "notes": ["Our DFT code projects the states on free atoms' orbitals, made orthogonal by Löwdin's method, and our own script averages over energy, so counts and shares are approximate.", "A shell's centre is the mean energy of the middle 80% of its filled states, over all its element's atoms, and its marks are the means around their 10% and 90% points. Its count includes its share of the bonds, so a formally empty shell has one too.", "Energies are from the Fermi level, and states are counted down to −12 eV, or −17 for Se 4p. A shell may have gaps between its marks, so its centre is a mean and needn't be a level. Weight in a distant band can pull a mark far out, and the centre too.", "Densities of states are of both spins, and are converged to about 5%, except beside narrow peaks and in dips. Those at the Fermi level are averaged over about 0.1 eV, so beside a steep edge they take in its tail.", "The rest of the states lies in shells that aren't named, such as most elements' outer s, or in no orbital, as between the atoms. Most metals' empty p shells aren't projected on, so their neighbours' counts and shares take in part of that weight.", "These states are calculated without spin–orbit coupling, which would split Se 4p."], "values": {"filled_shells": {"Cu 3d": {"electrons_per_atom": 9.6, "centre_eV": -2.56, "lower_mark_eV": -3.9, "upper_mark_eV": -1.5}, "Pd 4d": {"electrons_per_atom": 8.7, "centre_eV": -4.0, "lower_mark_eV": -5.7, "upper_mark_eV": -2.0}, "Se 4p": {"electrons_per_atom": 4.4, "centre_eV": -3.42, "lower_mark_eV": -5.8, "upper_mark_eV": -1.0}}, "states_at_the_fermi_level_per_eV_per_atom": 0.3, "mean_states_per_eV_per_atom_in_ranges_from_the_fermi_level": {"−1.5 to 0 eV": 0.47, "−0.3 to 0 eV": 0.17, "0 to 0.3 eV": 0.38, "0 to 1.5 eV": 0.7}, "shares_at_the_fermi_level_percent": {"Se 4p": 57, "Pd 4d": 30, "Cu 3d": 5, "the rest": 9}, "states_at_the_fermi_level_per_eV_per_atom_of_its_element": {"Cu 3d": 0.19, "Pd 4d": 0.29, "Se 4p": 0.28}}, "structure": {"cell": {"a": 7.382, "c": 17.778}, "sites": [["Cu", "3a", 0, 0, 0], ["Pd", "3b", 0, 0, 0.5], ["Pd", "9d", 0.5, 0, 0.5], ["Se", "6c", 0, 0, 0.242], ["Se", "18h", 0.1602, 0.8398, 0.0893]], "relaxed_in": "r²SCAN", "starting_structure": "a calculated one from the Alexandria database"}, "ground_state": {"method": "r²SCAN", "program": "our DFT code", "energy_above_hull_meV_per_atom": 52, "magnetic_order": "none"}, "notes_on_the_results": {"notes": ["Within 1.5 eV of the Fermi level the density of states, per eV and atom and averaged over about 0.1 eV, is highest (0.98) at +1.15 eV. Within 1.5 eV of the Fermi level it is lowest (0.14) at −0.20 eV."]}, "run_times": {"this_property": ["Our DFT code, r²SCAN single point with density of states (13 atoms, 6×6×6 k-mesh, 11×11×11 k-mesh for the density of states): 43 s on 16 vCPUs (Intel Xeon)."]}}